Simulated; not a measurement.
{"formula": "Y2NiCu3", "space_group": "Pmm2", "property": "orbital make-up of the electronic states", "method": {"name": "r²SCAN, with Löwdin's projections of the states", "program": "our DFT code", "known_error": "In our tests on 61 crystals, our DFT code and VASP agreed within 0.05 eV on a centre and 1 point on a share nine times in ten, but another choice of orbitals often changes a share by 10 to 60% of itself, and typically moves a centre by 0.1 eV, or by 0.3 for an early metal's d and 0.7 for a metal's p."}, "notes": ["Our DFT code projects the states on free atoms' orbitals, made orthogonal by Löwdin's method, and our own script averages over energy, so counts and shares are approximate.", "A shell's centre is the mean energy of the middle 80% of its filled states, over all its element's atoms, and its marks are the means around their 10% and 90% points. Its count includes its share of the bonds, so a formally empty shell has one too.", "Energies are from the Fermi level, and states are counted down to −12 eV, or −17 for Y 4d. A shell may have gaps between its marks, so its centre is a mean and needn't be a level. Weight in a distant band can pull a mark far out, and the centre too.", "Densities of states are of both spins, and are converged to about 5%, except beside narrow peaks and in dips. Those at the Fermi level are averaged over about 0.1 eV, so beside a steep edge they take in its tail.", "The rest of the states lies in shells that aren't named, such as most elements' outer s, or in no orbital, as between the atoms. Most metals' empty p shells aren't projected on, so their neighbours' counts and shares take in part of that weight.", "The d shell of Y is wide enough to take in part of the neighbours' states, so its weight in the filled states and at the Fermi level can be too high."], "structure": {"cell": {"a": 3.627, "b": 4.146, "c": 7.137}, "sites": [["Y", "1a", 0, 0, 0], ["Y", "1b", 0, 0.5, 0.4822], ["Ni", "1c", 0.5, 0, 0.3215], ["Cu", "1c", 0.5, 0, 0.6546], ["Cu", "1d", 0.5, 0.5, 0.1583], ["Cu", "1d", 0.5, 0.5, 0.8232]], "relaxed_in": "r²SCAN", "starting_structure": "a calculated one from the Alexandria database"}, "values": {"filled_shells": {"Y 4d": {"electrons_per_atom": 2.2, "centre_eV": -2.41, "lower_mark_eV": -4.6, "upper_mark_eV": -0.3}, "Ni 3d": {"electrons_per_atom": 8.9, "centre_eV": -1.66, "lower_mark_eV": -3.1, "upper_mark_eV": -0.9}, "Cu 3d": {"electrons_per_atom": 9.7, "centre_eV": -3.29, "lower_mark_eV": -4.0, "upper_mark_eV": -2.2}}, "states_at_the_fermi_level_per_eV_per_atom": 0.65, "mean_states_per_eV_per_atom_in_ranges_from_the_fermi_level": {"−1.5 to 0 eV": 0.8, "−0.3 to 0 eV": 0.66, "0 to 0.3 eV": 0.58, "0 to 1.5 eV": 0.75}, "shares_at_the_fermi_level_percent": {"Y 4d": 49, "Ni 3d": 12, "Cu 3d": 7, "the rest": 33}, "states_at_the_fermi_level_per_eV_per_atom_of_its_element": {"Y 4d": 0.96, "Ni 3d": 0.46, "Cu 3d": 0.088}}, "ground_state": {"method": "r²SCAN", "program": "our DFT code", "energy_above_hull_meV_per_atom": 20, "magnetic_order": "none"}, "notes_on_the_results": {"notes": ["Within 1.5 eV of the Fermi level the density of states, per eV and atom and averaged over about 0.1 eV, is highest (1.70) at the lower end of that range. Within 1.5 eV of the Fermi level it is lowest (0.43) at −0.40 eV."]}, "run_times": {"this_property": ["Our DFT code, r²SCAN single point with density of states (6 atoms, 450 k-points, 2,592-point k-mesh for the density of states): 31 s on 16 vCPUs (AMD EPYC)."]}}